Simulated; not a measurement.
{"formula": "BeAm2Si2O7", "space_group": "P-42_1m", "property": "magnetic ground state among collinear orders", "method": {"name": "r²SCAN", "program": "dft", "known_error": "On compounds of Ce, Yb and the actinides in our tests, it told rightly whether a magnet has a net moment or is an antiferromagnet in 29 of 41, and gave moments to 30 of 43 that have no magnetic order."}, "notes": ["The moments are spins alone, and a site's is that within a sphere whose radius is about 0.4 of its atom's shortest bond.", "The values with spin–orbit coupling rest on a further run, with no atom moved and the spins started along c. All the others leave it out.", "Nearly all the compounds of Am from which the hull is built are copies of like elements' compounds, so a missing competing phase is likelier than usual.", "A partly filled 5f shell has several states in r²SCAN, and a calculation can end in one that is up to 0.1 eV per atom above the lowest, with another gap and another ranking of the magnetic orders. In our tests against measurement, r²SCAN bound trivalent americium too weakly, by about 0.8 eV for each Am atom, and tetravalent by 0.4. So it can make americium divalent where it really isn't.", "The moments on americium are the spins alone, without the orbital moment. In trivalent americium, the usual kind, the orbital moment cancels the spin, so americium may really have no moment.", "r²SCAN puts the filled 5f levels of americium too high and the empty ones too low, so the real gap may be much wider than r²SCAN's, as it was by 1.5 to 2 eV in our tests of three dioxides.", "The ground state's two gaps alone don't show whether spin–orbit coupling has inverted the bands.", "With spin–orbit coupling a gap in r²SCAN is usually too narrow, unless the bands are inverted, so it needn't be nearer the real one than the gap without."], "caution": "Some of these results are doubtful; see the notes after them.", "structure": {"cell": {"a": 7.551, "c": 5.32}, "sites": [["Be", "2a", 0, 0, 0], ["Am", "4e", 0.1621, 0.6621, 0.4849], ["Si", "4e", 0.3532, 0.8532, 0.035], ["O", "2c", 0, 0.5, 0.8575], ["O", "4e", 0.3568, 0.8568, 0.7333], ["O", "8f", 0.0842, 0.1676, 0.8341]], "relaxed_in": "r²SCAN", "starting_structure": "a guess, made by putting other elements into another crystal's structure, with its cell estimated from like compounds, by learned potentials and a fit to DFT's volumes"}, "values": {"magnetic_order": "ferromagnetic", "kind_of_order_is_decided_in_this_method": true, "net_moment_μB_per_formula_unit": 14.0, "magnetisation_T": 1.08, "site_moments_μB": {"Am": 6.2}, "with_spin_orbit": {"sizes_of_spin_moments_μB": {"Am": 6.02}, "net_spin_moment_μB_per_formula_unit": 13.73}, "without_it_on_the_same_k_points": {"sizes_of_spin_moments_μB": {"Am": 6.2}, "net_spin_moment_μB_per_formula_unit": 14.0}, "list_of_orders": [{"order": "parallel spins", "energy_meV_per_magnetic_atom": 0}, {"order": "spins opposed in none of the Am–Am pairs at 3.46 Å, none at 4.01 Å and all at 5.32 Å", "energy_meV_per_magnetic_atom": 1.4}, {"order": "spins opposed in none of the Am–Am pairs at 3.46 Å, half at 4.01 Å and none at 5.32 Å", "energy_meV_per_magnetic_atom": 3.0}, {"order": "spins opposed in none of the Am–Am pairs at 3.46 Å, half at 4.01 Å and all at 5.32 Å", "energy_meV_per_magnetic_atom": 3.5}, {"order": "spins opposed in all of the Am–Am pairs at 3.46 Å, half at 4.01 Å and all at 5.32 Å", "energy_meV_per_magnetic_atom": 6.3}]}, "ground_state": {"method": "r²SCAN", "program": "dft", "energy_above_hull_meV_per_atom": 38}, "notes_on_the_results": {"notes": ["By their coarse meshes of k-points, the list's energies can be several meV off.", "This is the lowest state found from 12 collinear starts. The list's distances and energies, per Am, are from rougher runs with fewer k-points, on the structure relaxed from parallel spins. With the full k-points, and relaxed only where that promised a gain, the best other state lies 1.4 meV per Am higher. The list leaves out further states, from +4.9 up."]}}